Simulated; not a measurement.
{"formula": "Sr2ZnPN", "space_group": "P2_1/m", "property": "refractive index and optical absorption", "method": {"name": "r²SCAN by independent particles, moved to HSE06's gap, without excitons, local fields, phonons or spin–orbit coupling", "program": "dft", "known_error": "In our tests on 54 crystals with direct gaps over 1.2 eV, it missed the refractive index measured below the gap by 3% on average, while Abbe numbers were about a quarter too high, and absorption near the edge was often only half the measured."}, "notes": ["The onsets share the error of HSE06's gap. In our tests on 150 semiconductors to which it gave 1 to 4 eV, HSE06 missed the measured gap by 0.3 eV on average, and was up to about 1 eV too narrow in ionic ones.", "The remaining notes are on the crystal's structure and ground state.", "The gap in r²SCAN is typically 20 to 30% too narrow, by our tests."], "caution": "Some of these results are doubtful; see the notes after them.", "structure": {"cell": {"a": 6.794, "b": 3.947, "c": 8.505, "beta": 108}, "sites": [["Sr", "2e", 0.1826, 0.25, 0.3794], ["Sr", "2e", 0.2042, 0.25, 0.966], ["Zn", "2e", 0.5281, 0.25, 0.7475], ["P", "2e", 0.6753, 0.25, 0.3003], ["N", "2e", 0.824, 0.25, 0.8264]], "relaxed_in": "r²SCAN", "starting_structure": "a calculated one from the Alexandria database"}, "values": {"refractive_index_at_long_wavelengths": 2.64, "electronic_permittivity": 6.95, "refractive_index_at_589_nm": 3.04, "refractive_index_at_589_nm_by_polarisation": {"at 5° from c": 2.74, "nearly perpendicular to the bc plane": 3.05, "along b": 3.32}, "birefringence_at_long_wavelengths": 0.305, "birefringence_at_589_nm": 0.59, "abbe_number": null, "onset_of_direct_absorption_at_1_per_μm_eV": 2.19, "onset_above_band_gap_eV": 0.5, "onset_of_direct_absorption_at_10_per_μm_eV": 2.67, "direct_absorption_at_589_nm_per_μm": 0.6, "efficiency_of_an_ideal_solar_cell_0.5_μm_thick_by_direct_absorption_percent": 14.2}, "ground_state": {"method": "r²SCAN", "program": "dft", "energy_above_hull_meV_per_atom": 0, "magnetic_order": "none"}, "notes_on_the_results": {"notes": ["Every transition is moved up by 0.42 eV, which makes the least direct gap 1.94 eV, as in HSE06. The band gap in HSE06 is 1.69 eV, and without phonons nothing is absorbed between the two.", "The transition across r²SCAN's least direct gap, at Γ, is forbidden or nearly so: its Kane energy 2|p|²/m is under 0.01 eV. The first transition at that point whose mean Kane energy is 1 eV or more lies 0.08 eV higher.", "Some polarisation reaches 1 per μm at 2.06 eV, and at 2.69 eV all of them do, a spread of 0.62 eV. The first polarisation lies along b and the last at 13° from c, 90° apart.", "Up to 9 eV, the mean ε₂, smoothed, has a peak of 10 at 3.4 eV.", "Light of 589 nm lies above the direct gap, so the index there is the real part of a complex one, which we haven't tested and which can change fast with the wavelength. The mean index rises by 0.5413 from 656 to 486 nm, for an Abbe number of 3.8, which doesn't count, since the crystal absorbs at or near those wavelengths.", "Sunlight (AM1.5G) offers 22.8 mA/cm² above the band gap of 1.69 eV, of which a film 500 nm thick on a mirror, with no reflection at its front, absorbs 11.3 by direct transitions. With only the radiative loss of a perfect absorber with that gap, a film's efficiency would be 14.2%."]}, "run_times": {"this_property": ["HSE06 single point with band energies (10 atoms, 72 k-points, bands at 5 k-points): 24 s on 16 vCPUs (AMD EPYC).", "r²SCAN single point with independent-particle optics, 2 runs (10 atoms, 72 k-points): 21 s (1 k-point for the optics, 37 empty bands) and 7.2 min (62 empty bands) on 4 vCPUs (AMD EPYC).", "Together these used 37 vCPU-minutes."]}}